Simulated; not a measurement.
{"formula": "CaY2Pd2", "space_group": "P4/mbm", "property": "electric field gradients and quadrupole couplings", "method": {"name": "r²SCAN", "program": "our DFT code", "known_error": "In our tests on 74 crystals, 83 quadrupole couplings of various elements lay typically 10% from the measured ones, and within 25% four times in five, though small ones can be far off."}, "notes": ["The gradients are for atoms at rest. Vzz is the tensor's principal value of largest size. A coupling is the size of eQVzz/h, for the isotope's tabulated quadrupole moment Q (Stone, IAEA, INDC(NDS)-0833, 2021).", "The gradient at Pd is what is left of large parts that cancel. In our repeats of gradients over 0.3 × 10²¹ V/m² that passed our other checks, our DFT code's and VASP's sizes differed by over a quarter at 3 of 36 sites of Pd and 12 of 55 of Pt."], "caution": "Some of these results are doubtful; see the notes after them.", "values": {"sites": {"Ca": {"Vzz_1e21_V_per_m2": 2.06, "asymmetry": 0.0, "Vzz_axis": "along c", "isotope": "43Ca", "quadrupole_coupling_size_MHz": 2.03, "highest_NQR_line_MHz": 0.436}, "Y": {"Vzz_1e21_V_per_m2": 5.16, "asymmetry": 0.07}, "Pd": {"Vzz_1e21_V_per_m2": -4.63, "asymmetry": 0.33, "isotope": "105Pd", "quadrupole_coupling_size_MHz": 73.9, "highest_NQR_line_MHz": 21.7}}}, "structure": {"cell": {"a": 7.897, "c": 3.907}, "sites": [["Ca", "2a", 0, 0, 0], ["Y", "4h", 0.1585, 0.6585, 0.5], ["Pd", "4g", 0.3678, 0.8678, 0]], "relaxed_in": "r²SCAN", "starting_structure": "a calculated one from the Open Quantum Materials Database"}, "ground_state": {"method": "r²SCAN", "program": "our DFT code", "energy_above_hull_meV_per_atom": 47, "magnetic_order": "none"}, "notes_on_the_results": {"notes": ["At Y and Pd, a coarser mesh of k-points may change the gradient by up to a quarter, or by 0.04 × 10²¹ V/m² where it is small."]}, "run_times": {"this_property": ["Our DFT code, r²SCAN single point with electric field gradients, 2 runs (10 atoms): 11 s (784 k-points) and 13 s (1,664 k-points) on 16 vCPUs (AMD EPYC)."]}}